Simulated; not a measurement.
{"formula": "CdAl4Sb4S", "space_group": "R3m", "property": "electric field gradients and quadrupole couplings", "method": {"name": "r²SCAN+rVV10", "program": "dft", "known_error": "In our tests on 74 crystals, 83 quadrupole couplings of various elements lay typically 10% from the measured ones, and within 25% four times in five, though small ones can be far off."}, "notes": ["The gradients are for atoms at rest. Vzz is the tensor's principal value of largest size. A coupling is the size of eQVzz/h, for the isotope's tabulated quadrupole moment Q (Stone, IAEA, INDC(NDS)-0833, 2021). A site's number counts its element's sites in the structure's order.", "Spin–orbit coupling is left out, which can move the gradients at and beside Sb. In our tests it moved some heavy elements' by next to nothing, and Bi's in Bi₂Se₃ by over half.", "The remaining notes are on the crystal's structure and ground state.", "Without spin–orbit coupling, a narrow gap in r²SCAN+rVV10 of a compound of Sb, Te, Hg or Tl can be too wide as well as too narrow.", "With spin–orbit coupling a gap in r²SCAN+rVV10 is usually too narrow, so it needn't be nearer the real one than the gap without."], "structure": {"cell": {"a": 4.325, "c": 52.529}, "sites": [["Cd", "3a", 0, 0, 0], ["Al", "3a", 0, 0, 0.1961], ["Al", "3a", 0, 0, 0.3936], ["Al", "3a", 0, 0, 0.5973], ["Al", "3a", 0, 0, 0.7948], ["Sb", "3a", 0, 0, 0.1452], ["Sb", "3a", 0, 0, 0.5465], ["Sb", "3a", 0, 0, 0.744], ["Sb", "3a", 0, 0, 0.9475], ["S", "3a", 0, 0, 0.3504]], "relaxed_in": "r²SCAN+rVV10", "starting_structure": "a calculated one, made by putting other elements into a structure from the Materials Project or the Crystallography Open Database and relaxing it with the learned potential PET-OMat"}, "values": {"sites": {"Cd": {"Vzz_1e21_V_per_m2": -6.66, "asymmetry": 0.0}, "Al1": {"Vzz_1e21_V_per_m2": 0.31, "asymmetry": 0.0, "isotope": "27Al", "quadrupole_coupling_size_MHz": 1.12, "highest_NQR_line_MHz": 0.335}, "Al2": {"Vzz_1e21_V_per_m2": 0.075, "asymmetry": 0.0, "isotope": "27Al", "quadrupole_coupling_size_MHz": 0.265, "highest_NQR_line_MHz": 0.079}, "Al3": {"Vzz_1e21_V_per_m2": 0.37, "asymmetry": 0.0, "isotope": "27Al", "quadrupole_coupling_size_MHz": 1.32, "highest_NQR_line_MHz": 0.397}, "Al4": {"Vzz_1e21_V_per_m2": 0.29, "asymmetry": 0.0, "isotope": "27Al", "quadrupole_coupling_size_MHz": 1.03, "highest_NQR_line_MHz": 0.31}, "Sb1": {"Vzz_1e21_V_per_m2": 0.142, "asymmetry": 0.0, "Vzz_axis": "along c (towards a neighbouring Al)", "isotope": "121Sb", "quadrupole_coupling_size_MHz": 1.87, "highest_NQR_line_MHz": 0.56}, "Sb2": {"Vzz_1e21_V_per_m2": 0.21, "asymmetry": 0.0, "Vzz_axis": "along c (towards a neighbouring Al)", "isotope": "121Sb", "quadrupole_coupling_size_MHz": 2.73, "highest_NQR_line_MHz": 0.82}, "Sb3": {"Vzz_1e21_V_per_m2": 0.58, "asymmetry": 0.0, "Vzz_axis": "along c (towards a neighbouring Al)", "isotope": "121Sb", "quadrupole_coupling_size_MHz": 7.62, "highest_NQR_line_MHz": 2.29}, "Sb4": {"Vzz_1e21_V_per_m2": 4.33, "asymmetry": 0.0, "Vzz_axis": "along c (towards a neighbouring Cd)", "isotope": "121Sb", "quadrupole_coupling_size_MHz": 56.8, "highest_NQR_line_MHz": 17.0}, "S": {"Vzz_1e21_V_per_m2": 0.22, "asymmetry": 0.0, "isotope": "33S", "quadrupole_coupling_size_MHz": 0.366, "highest_NQR_line_MHz": 0.183}}}, "ground_state": {"method": "r²SCAN+rVV10", "program": "dft", "energy_above_hull_meV_per_atom": 17, "magnetic_order": "none"}, "notes_on_the_results": {"notes": ["By Löwdin's projections, Sb2's p orbital along the axis of Vzz holds 1.22 electrons, and the two across it 1.21 each on average; Sb3's p orbital along the axis of Vzz holds 1.23 electrons, and the two across it 1.23 each on average; Sb4's p orbital along the axis of Vzz holds 1.40 electrons, and the two across it 1.22 each on average. These counts move charge from anions to cations, so they compare only between sites with like neighbours, and to about 0.03 electron. So small an imbalance says little about the gradient."]}, "run_times": {"this_property": ["r²SCAN+rVV10 single point with electric field gradients (10 atoms, 169 k-points): 17 s on 4 vCPUs (AMD EPYC).", "r²SCAN+rVV10 single point (10 atoms, 169 k-points): 21 s on 4 vCPUs (AMD EPYC).", "Together these used 2.5 vCPU-minutes."]}}